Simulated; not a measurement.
{"formula": "AgMgUS4", "space_group": "Imma", "property": "refractive index and optical absorption", "method": {"name": "r²SCAN by independent particles, moved to HSE06's gap, without excitons, local fields, phonons or spin–orbit coupling", "program": "dft", "known_error": "We have no test on magnets, and in our tests on 54 other crystals with direct gaps over 1.2 eV, it missed the refractive index measured below the gap by 3% on average."}, "notes": ["In a magnet one shift for all transitions is crude, and those within an ion's own shell, which colour many such crystals, are missing. With uranium, spin–orbit coupling could lower the edge by anything from almost nothing to about 1.2 eV, and no value from this spectrum is corrected for that. If p, d or f levels of uranium form a band edge, spin–orbit coupling mixes them, which can brighten a weak or forbidden transition, though not one that parity forbids, and can shrink the spread between polarisations. r²SCAN misplaces the f levels of uranium, so the transitions from or to them are unreliable.", "Spin–orbit coupling, which is left out, splits a partly filled f shell, and may change the gap and this spectrum markedly.", "The onsets share the error of HSE06's gap. We have no test on such magnets, and in our tests on four magnetic dioxides of actinides HSE06 missed the measured gap by 0.3 eV on average.", "The remaining notes are on the crystal's structure and ground state.", "A partly filled 5f shell has several states in r²SCAN, and a calculation can end in one that is up to 0.1 eV per atom above the lowest, with another gap and another ranking of the magnetic orders.", "The ground state's moments on uranium are the spins alone, without the orbital moments that spin–orbit coupling brings. The real moments on uranium, and their order, may be quite different, or they may vanish.", "r²SCAN puts the filled 5f levels of uranium too high and the empty ones too low, so the real gap may be much wider than r²SCAN's.", "With spin–orbit coupling a gap in r²SCAN is usually too narrow, so it needn't be nearer the real one than the gap without.", "r²SCAN can choose the wrong magnetic order, or give one to a crystal that really has none."], "caution": "Some of these results are doubtful; see the notes after them.", "structure": {"cell": {"a": 7.583, "b": 8.106, "c": 10.456}, "sites": [["Ag", "4e", 0, 0.25, 0.6588], ["Mg", "4c", 0.25, 0.25, 0.25], ["U", "4a", 0, 0, 0], ["S", "8h", 0, 0.0333, 0.2453], ["S", "8i", 0.2292, 0.25, 0.9971]], "relaxed_in": "r²SCAN", "starting_structure": "a calculated one from the Alexandria database"}, "values": {"refractive_index_at_long_wavelengths": 2.58, "electronic_permittivity": 6.65, "refractive_index_at_589_nm": 2.88, "refractive_index_at_589_nm_by_polarisation": {"along a": 2.78, "along b": 3.0, "along c": 2.87}, "birefringence_at_long_wavelengths": 0.198, "birefringence_at_589_nm": 0.217, "abbe_number": null, "onset_of_direct_absorption_at_1_per_μm_eV": 1.89, "onset_above_band_gap_eV": 0.02, "onset_of_direct_absorption_at_10_per_μm_eV": 2.72, "direct_absorption_at_589_nm_per_μm": 2.2, "efficiency_of_an_ideal_solar_cell_0.5_μm_thick_by_direct_absorption_percent": 23.6}, "ground_state": {"method": "r²SCAN", "program": "dft", "energy_above_hull_meV_per_atom": 5, "magnetic_order": "antiferromagnetic"}, "notes_on_the_results": {"notes": ["Every transition is moved up by 0.91 eV, which makes the least direct gap 1.88 eV, as in HSE06. That is also its band gap, to within 0.02 eV.", "The transition across r²SCAN's least direct gap is weak: its Kane energy 2|p|²/m is 0.08 eV, as a mean over polarisations (0.00 along a, 0.00 along b and 0.24 along c). The first transition at that point whose mean Kane energy is 1 eV or more lies 2.44 eV higher.", "Some polarisation reaches 1 per μm at 1.88 eV, and at 2.13 eV all of them do, a spread of 0.24 eV. By axis, it is first reached at 2.12 eV along a, 2.13 eV along b and 1.88 eV along c.", "Up to 9 eV, the mean ε₂, smoothed by 0.1 eV, has peaks of 5.6 at 5.0 eV and 6.4 at 5.8 eV.", "Light of 589 nm lies above the direct gap, so the index there is the real part of a complex one, which we haven't tested and which can change fast with the wavelength. The mean index rises by 0.2618 from 656 to 486 nm, for an Abbe number of 7.2, which doesn't count, since the crystal absorbs at or near those wavelengths.", "Sunlight (AM1.5G) offers 17.6 mA/cm² above the band gap of 1.87 eV, of which a film 500 nm thick on a mirror, with no reflection at its front, absorbs 16.3. With only the radiative loss of a perfect absorber with that gap, a film's efficiency would be 23.6%.", "The remaining notes are on the crystal's structure and ground state.", "The ground state's band edges weren't searched for again with spin–orbit coupling, so its gap with that may be too wide."]}, "run_times": {"this_property": ["HSE06 single point with band energies, 2 runs (28 atoms, 18 k-points, bands at 7 k-points, spin-polarised): 10 to 12 min each on 32 vCPUs.", "PBEsol+U single point, 2 runs (28 atoms, 4 k-points, spin-polarised): 19 to 42 s each on 4 vCPUs (AMD EPYC).", "PBEsol+U search for the lowest filling of the orbitals (28 atoms, 4 k-points, spin-polarised, light settings): 30 s on 4 vCPUs (AMD EPYC).", "r²SCAN single point with independent-particle optics, 2 runs (28 atoms, 64 k-points, spin-polarised): 67 s (1 k-point for the optics, 89 empty bands) and 32 min (167 empty bands, k·p interpolation between the k-points) on 16 vCPUs (AMD EPYC).", "Together these used 21 vCPU-hours."]}}